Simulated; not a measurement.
{"formula": "C32H30Cl2N6Pd", "space_group": "C2", "property": "orbital make-up of the electronic states", "method": {"name": "r²SCAN+rVV10, with Löwdin's projections of the states", "program": "our DFT code", "known_error": "In our tests on 61 crystals, our DFT code and VASP agreed within 0.05 eV on a centre and 1 point on a share nine times in ten, but another choice of orbitals often changes a share by 10 to 60% of itself, and typically moves a centre by 0.1 eV, or by 0.3 for an early metal's d and 0.7 for a metal's p."}, "notes": ["Our DFT code projects the states on free atoms' orbitals, made orthogonal by Löwdin's method, and our own script averages over energy, so counts and shares are approximate.", "A shell's centre is the mean energy of the middle 80% of its filled states, over all its element's atoms, and its marks are the means around their 10% and 90% points. Its count includes its share of the bonds, so a formally empty shell has one too.", "Energies are from the valence-band top, and states are counted down to −12 eV. A shell may have gaps between its marks, so its centre is a mean and needn't be a level. Weight in a distant band can pull a mark far out, and the centre too.", "The shares of the highest filled and the lowest empty state are means over any states that are degenerate with them. Those within 0.3 eV can differ, since a flatter band nearby can outweigh that state.", "The rest of the states lies in shells that aren't named, such as most elements' outer s, or in no orbital, as between the atoms. Most metals' empty p shells aren't projected on, so their neighbours' counts and shares take in part of that weight.", "The remaining notes are on the crystal's structure and ground state.", "In a crystal of molecules, the gap in r²SCAN+rVV10 was typically 35 to 45% narrower than by G₀W₀ in our tests."], "caution": "Some of these results are doubtful; see the notes after them.", "structure": {"cell": {"a": 16.347, "b": 8.274, "c": 11.9, "beta": 116.8}, "sites": [["N", "4c", 0.1691, 0, 0.0588], ["N", "4c", 0.1759, 0.1821, 0.1831], ["N", "4c", 0.2207, 0.1226, 0.1245], ["H", "4c", -0.0015, 0.3772, 0.8938], ["H", "4c", 0.0246, 0.54, 0.4294], ["H", "4c", 0.0466, 0.9307, 0.3103], ["H", "4c", 0.0653, 0.015, 0.6139], ["H", "4c", 0.0651, 0.6016, 0.2567], ["H", "4c", 0.1093, 0.4604, 0.8193], ["H", "4c", 0.1237, 0.6406, 0.6461], ["H", "4c", 0.143, 0.2806, 0.6769], ["H", "4c", 0.1387, 0.8688, 0.897], ["H", "4c", 0.164, 0.3883, 0.2728], ["H", "4c", 0.1918, 0.3438, 0.4814], ["H", "4c", 0.206, 0.7475, 0.3002], ["H", "4c", 0.2383, 0.8048, 0.0302], ["H", "4c", 0.2421, 0.8836, 0.7613], ["H", "4c", 0.2413, 0.9894, 0.954], ["Pd", "2a", 0, 0.8044, 0], ["C", "4c", 0.0121, 0.2979, 0.8314], ["C", "4c", 0.0124, 0.0466, 0.2827], ["C", "4c", 0.0323, 0.1486, 0.2046], ["C", "4c", 0.0504, 0.0945, 0.6749], ["C", "4c", 0.0749, 0.3448, 0.7889], ["C", "4c", 0.0861, 0.6086, 0.449], ["C", "4c", 0.0941, 0.2437, 0.7103], ["C", "4c", 0.0921, 0.9764, 0.0738], ["C", "4c", 0.0972, 0.0996, 0.1568], ["C", "4c", 0.1091, 0.6405, 0.3522], ["C", "4c", 0.1419, 0.6633, 0.5702], ["C", "4c", 0.1892, 0.7244, 0.3771], ["C", "4c", 0.1992, 0.9098, 0.9793], ["C", "4c", 0.2186, 0.3122, 0.2744], ["C", "4c", 0.222, 0.7484, 0.5954], ["C", "4c", 0.2458, 0.7775, 0.4985], ["Cl", "4c", 0.1152, 0.6008, 0.0654]], "relaxed_in": "r²SCAN+rVV10", "starting_structure": "a measured one from the Crystallography Open Database"}, "values": {"filled_shells": {"N 2p": {"electrons_per_atom": 2.9, "centre_eV": -5.9, "lower_mark_eV": -11.1, "upper_mark_eV": -1.8}, "H 1s": {"electrons_per_atom": 0.7, "centre_eV": -5.74, "lower_mark_eV": -9.7, "upper_mark_eV": -3.1}, "Pd 4d": {"electrons_per_atom": 8.8, "centre_eV": -1.42, "lower_mark_eV": -4.4, "upper_mark_eV": 0.0}, "C 2p": {"electrons_per_atom": 2.9, "centre_eV": -4.85, "lower_mark_eV": -9.5, "upper_mark_eV": -1.2}, "Cl 3p": {"electrons_per_atom": 5.6, "centre_eV": -1.25, "lower_mark_eV": -2.9, "upper_mark_eV": -0.2}}, "shares_within_0.3_eV_of_the_valence_band_top_percent": {"Pd 4d": 51, "Cl 3p": 30, "C 2p": 10, "N 2p": 4, "the rest": 5}, "shares_within_0.3_eV_of_the_conduction_band_bottom_percent": {"N 2p": 55, "C 2p": 32, "H 1s": 4, "Pd 4d": 2, "Cl 3p": 1, "the rest": 6}, "shares_of_the_highest_filled_state_percent": {"Pd 4d": 61, "Cl 3p": 19, "C 2p": 9, "N 2p": 1, "the rest": 11}, "shares_of_the_lowest_empty_state_percent": {"N 2p": 49, "C 2p": 36, "H 1s": 4, "Pd 4d": 3, "Cl 3p": 1, "the rest": 7}}, "ground_state": {"method": "r²SCAN+rVV10", "program": "our DFT code", "energy_above_hull_meV_per_atom": 236, "magnetic_order": "none"}, "notes_on_the_results": {"notes": ["What a shell has below the lowest energy that is counted, as in the 2s bands of N, O and F, is left out, so its count can be short. That limit may run through a band here, so the marks and centres of N 2p may depend on it."]}, "run_times": {"this_property": ["Our DFT code, r²SCAN+rVV10 single point with density of states (71 atoms, 4×4×4 k-mesh, 9×9×9 k-mesh for the density of states): 20 min on 16 vCPUs (Intel Xeon)."]}}